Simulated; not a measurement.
{"formula": "Rh14CuZn", "space_group": "P4/mmm", "property": "electric field gradients and quadrupole couplings", "method": {"name": "r²SCAN", "program": "dft", "known_error": "In our tests on 74 crystals, 83 quadrupole couplings of various elements lay typically 10% from the measured ones, and within 25% four times in five, though small ones can be far off."}, "notes": ["The gradients are for atoms at rest. Vzz is the tensor's principal value of largest size. A coupling is the size of eQVzz/h, for the isotope's tabulated quadrupole moment Q (Stone, IAEA, INDC(NDS)-0833, 2021). A site's number counts its element's sites in the structure's order."], "caution": "Some of these results are doubtful; see the notes after them.", "structure": {"cell": {"a": 5.362, "c": 7.572}, "sites": [["Rh", "1a", 0, 0, 0], ["Rh", "1c", 0.5, 0.5, 0], ["Rh", "2e", 0, 0.5, 0.5], ["Rh", "2f", 0, 0.5, 0], ["Rh", "8r", 0.2494, 0.2494, 0.2487], ["Cu", "1b", 0, 0, 0.5], ["Zn", "1d", 0.5, 0.5, 0.5]], "relaxed_in": "r²SCAN", "starting_structure": "a calculated one from the Alexandria database"}, "values": {"sites": {"Rh1": {"Vzz_1e21_V_per_m2": 0.92, "asymmetry": 0.0}, "Rh2": {"Vzz_1e21_V_per_m2": 0.13, "asymmetry": 0.0}, "Rh3": {"Vzz_1e21_V_per_m2": 1.1, "asymmetry": 0.92}, "Rh4": {"Vzz_1e21_V_per_m2": -1.19, "asymmetry": 0.18}, "Rh5": {"Vzz_1e21_V_per_m2": -0.97, "asymmetry": 0.72}, "Cu": {"Vzz_1e21_V_per_m2": 1.1, "asymmetry": 0.0, "Vzz_axis": "along c", "isotope": "63Cu", "quadrupole_coupling_size_MHz": 5.85, "highest_NQR_line_MHz": 2.92}, "Zn": {"Vzz_1e21_V_per_m2": 0.46, "asymmetry": 0.0, "isotope": "67Zn", "quadrupole_coupling_size_MHz": 1.37, "highest_NQR_line_MHz": 0.411}}}, "ground_state": {"method": "r²SCAN", "program": "dft", "energy_above_hull_meV_per_atom": 37, "magnetic_order": "none"}, "notes_on_the_results": {"notes": ["At Cu, a coarser mesh of k-points changes the gradient by 5%.", "By Löwdin's projections, Cu's d orbitals hold 9.68 electrons, and dxy + dx²−y² − (dxz + dyz)/2 − dz² is +0.01, with z along the axis of Vzz. These counts move charge from anions to cations, so they compare only between sites with like neighbours, and to about 0.03 electron. A positive imbalance makes Vzz more positive, but uneven p orbitals, which aren't counted, often outweigh it.", "At Rh1, Rh2, Rh3, Rh4, Rh5 and Zn, a coarser mesh of k-points may change the gradient by up to a quarter, or by 0.04 × 10²¹ V/m² where it is small.", "Where the asymmetry is near 1, Vzz's sign and axis say little."]}, "run_times": {"this_property": ["r²SCAN single point with electric field gradients (16 atoms, 864 k-points): 36 s on 16 vCPUs (Intel Xeon).", "r²SCAN single point with electric field gradients (16 atoms, 392 k-points): 60 s on 4 vCPUs (Intel Xeon).", "r²SCAN single point (16 atoms, 972 k-points): 54 s on 16 vCPUs (Intel Xeon).", "Together these used 28 vCPU-minutes."]}}